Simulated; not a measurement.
{"formula": "Rb2KHfOF5", "space_group": "I4mm", "property": "Bader charges", "method": {"name": "r²SCAN, with Bader's analysis of the density", "program": "our DFT code", "known_error": "In our tests on over 100 crystals, our DFT code's and VASP's mean charges of an element differed by 0.01 e in the median, and by about 0.3 e at most, in perchlorates, where our DFT code's match a calculation with all the electrons."}, "notes": ["A Bader charge is not an oxidation state: in a salt it's usually smaller, and in an alloy it also counts how the atoms share the space.", "Our own script averages the atoms' charges, and gives any maximum of the density on a bond between two like atoms of a non-metal or metalloid to those atoms.", "The values leave out spin–orbit coupling.", "The remaining notes are on the crystal's structure and ground state.", "The gap of a halide in r²SCAN is typically 25 to 35% too narrow, by our tests."], "values": {"mean_charges_e": {"Rb": 0.91, "K": 0.88, "Hf": 2.75, "O": -1.33, "F": -0.82}, "mean_basin_volumes_Å3": {"Rb": 28.0, "K": 17.9, "Hf": 10.1, "O": 20.3, "F": 17.1}}, "structure": {"cell": {"a": 6.41, "c": 9.229}, "sites": [["Rb", "4b", 0, 0.5, 0], ["K", "2a", 0, 0, 0.2353], ["Hf", "2a", 0, 0, 0.7519], ["O", "2a", 0, 0, 0.9542], ["F", "2a", 0, 0, 0.5143], ["F", "8c", 0.2231, 0.2231, 0.7237]], "relaxed_in": "r²SCAN", "starting_structure": "a calculated one from the Alexandria database"}, "ground_state": {"method": "r²SCAN", "program": "our DFT code", "energy_above_hull_meV_per_atom": 38, "magnetic_order": "none"}, "run_times": {"this_property": ["Our DFT code, r²SCAN single point with Bader charges (10 atoms, 200 k-points): 15 s on 4 vCPUs (Intel Xeon)."]}}